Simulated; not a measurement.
{"formula": "C24H22CuN4O10S2", "space_group": "P-1", "property": "magnetic ground state among collinear orders", "method": {"name": "r²SCAN+rVV10", "program": "dft", "known_error": "On insulators without a U in our tests, it told rightly whether a magnet has a net moment or is an antiferromagnet in 124 of 135, missed measured ordered moments by 0.4 μB on average, and gave an order to 9 of 22 that really have none. Its competing phases and elements may have used any of our builds. Put on one zero, their energies agreed within 0.13 meV per atom in nine of ten, but about one magnetic run in fifty ended in another state."}, "notes": ["The moments are spins alone, and a site's is that within a sphere whose radius is about 0.4 of its atom's shortest bond.", "A label such as N1 counts that element's sites, in the structure's order.", "r²SCAN binds monovalent Cu in oxides too weakly against divalent Cu and the metal, by about 0.1 eV for each Cu atom in our test against measurement. So it makes Cu₂O unstable against CuO and Cu, though the real one is stable.", "Without a U, the gap in r²SCAN+rVV10 of a compound with moments on an open d shell can be several times too narrow."], "caution": "Some of these results are doubtful; see the notes after them.", "values": {"magnetic_order": "ferromagnetic", "kind_of_order_is_decided_in_this_method": false, "net_moment_μB_per_formula_unit": 1.0, "magnetisation_T": 0.02, "site_moments_μB": {"N1": 0.05, "Cu": 0.69, "O2": 0.05}}, "structure": {"cell": {"a": 7.85, "b": 8.399, "c": 10.743, "alpha": 92.94, "beta": 110.35, "gamma": 112.97}, "sites": [["N", "2i", 0.0998, 0.8638, 0.9181], ["N", "2i", 0.313, 0.2377, 0.3993], ["H", "2i", 0.0069, 0.7883, 0.3031], ["H", "2i", 0.0709, 0.3932, 0.3902], ["H", "2i", 0.1568, 0.8924, 0.5546], ["H", "2i", 0.182, 0.6811, 0.194], ["H", "2i", 0.2311, 0.5593, 0.7282], ["H", "2i", 0.2527, 0.2455, 0.8827], ["H", "2i", 0.2686, 0.355, 0.0131], ["H", "2i", 0.2699, 0.3015, 0.4581], ["H", "2i", 0.3523, 0.907, 0.0879], ["H", "2i", 0.4485, 0.712, 0.9728], ["H", "2i", 0.4707, 0.8777, 0.6936], ["Cu", "1a", 0, 0, 0], ["C", "2i", 0.0252, 0.6732, 0.7152], ["C", "2i", 0.0183, 0.2166, 0.2135], ["C", "2i", 0.1471, 0.7854, 0.3649], ["C", "2i", 0.1949, 0.6458, 0.7819], ["C", "2i", 0.1961, 0.1772, 0.2668], ["C", "2i", 0.2295, 0.8408, 0.5052], ["C", "2i", 0.2463, 0.7256, 0.3036], ["C", "2i", 0.2633, 0.839, 0.9822], ["C", "2i", 0.3156, 0.73, 0.9169], ["C", "2i", 0.4075, 0.8343, 0.5846], ["C", "2i", 0.4267, 0.7199, 0.381], ["C", "2i", 0.4917, 0.2264, 0.4759], ["O", "2i", 0.1759, 0.2595, 0.9334], ["O", "2i", 0.2247, 0.0885, 0.1853], ["O", "2i", 0.3072, 0.3955, 0.615], ["O", "2i", 0.3545, 0.1903, 0.7615], ["O", "2i", 0.3868, 0.5062, 0.1783], ["S", "2i", 0.4529, 0.3452, 0.7116]], "relaxed_in": "r²SCAN+rVV10", "starting_structure": "a measured one from the Crystallography Open Database"}, "ground_state": {"method": "r²SCAN+rVV10", "program": "dft", "energy_above_hull_meV_per_atom": 217}, "notes_on_the_results": {"notes": ["Its volume ends 7% smaller than in the measured structure from which it began. The calculation leaves out thermal and zero-point expansion.", "The magnetic order is undecided, since the lowest states are too close to rank with confidence. One of them has opposed spins and no net moment, and the values are for another. The spins lie 7.8 Å or more apart and hardly couple, so they would be paramagnetic at all but the lowest temperatures.", "This is the lowest state found from nine collinear starts. With the full k-points, and relaxed only where that promised a gain, the best other state, in which the share of Cu–Cu pairs that are opposed is all at 7.85 Å, none at 8.40 Å and none at 10.74 Å, lies within 0.1 meV per Cu of it."]}}